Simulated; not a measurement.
{"step": "WOI* → WO* + I*", "face": "W(110)", "about": "Part of a network of reactions for the thermal atomic layer deposition of W on itself. The slab was cut from the crystal at rev-vdW-DF2's lattice (a = 3.172 Å), and is 6.7 Å thick, with its lowest 50% of atoms held. In rev-vdW-DF2's tests of this slab with Cl, CO and an adatom, a finer k-mesh than the energies' moved an energy of adsorption by up to 0.04 eV (2.1%), a wider cell (where the site was the same) by 0.010 eV (0.5%), and more held layers by 0.02 eV (0.8%), where the percentages are of those energies' mean size.", "method": "Plane-wave PAW DFT in our DFT code. rev-vdW-DF2 made the structures and vibrations, from starts that learned potentials proposed, and r²SCAN+rVV10, optB88-vdW and RPBE are single points on those structures. optB88-vdW is close kin to rev-vdW-DF2, so their agreement shows little, and RPBE has no dispersion, so it binds large fragments too weakly. A star marks what is adsorbed. Each fragment is alone in its cell on a clean face, where a film that grows is crowded and rough. Energies are electronic, with no zero-point energy unless they say so. The slab is W64, with its lowest 32 atoms held, in a cell of 1.14 nm² by 22.5 Å, with a dipole correction. Its k-mesh is 3×3 for structures and 3×3 for energies, which are extrapolated from a Gaussian smearing of 0.2 eV. Each energy had a search for lower electronic states. rev-vdW-DF2's also tested for a magnet, and the other methods have spin only where it found one. Wavenumbers are with the slab held still, so by the reduced mass the stretch of a bond to one of its atoms is too low, by up to about half where that atom is much the lighter. Reactants and products are each at their lowest found, and apart, from runs that aren't among those timed here. Atoms count as bonded within 1.22 times the sum of their covalent radii plus 0.1 Å, and hollows of different stacking aren't told apart.", "search": "The learned potential PET-MAD began 18 scans and 40 guesses with the bonds half made, and refined the lowest, which it also tried at 24 other places. Another learned potential climbed from 32 copies of the lowest tops. DFT tried 3 of the lowest paths, and a lower one may exist. Moves between sites and conformers are taken to be faster than the step. One calculator jumped between all these structures, which is the likely cause of any warning on its trajectory's energy.", "known_errors": ["Against 15 barriers of small molecules on Ru, Rh, Ir and NiAl, derived from measurements (three are those of functionals that match molecular beams, one of them RPBE), the mean absolute error was 0.41 eV (46% of the mean size) in rev-vdW-DF2, 0.50 (55%) in r²SCAN+rVV10, 0.35 (39%) in optB88-vdW and 0.16 (18%) in RPBE. On average rev-vdW-DF2 put the 7 from the gas 0.56 eV (77%) too low, the 5 splittings on the surface 0.29 eV (31%) too low and the 3 recombinations 0.28 eV (22%) too high. In rev-vdW-DF2, 29 differences between them of over 0.2 eV (0.87 on average) were 58% off, and 86% had the right sign. So rev-vdW-DF2 missed our pass mark (0.2 eV and 25%, with differences under 50% off and 85% right in sign). RPBE met it. Trends between faces are barely tested. No measured case had a halogen, a precursor or a large ligand, or was on Mo or a silicide.", "In all 26 whole reactions that were checked against tabulated enthalpies (of metal halides, carbonyls and RuO₄), all four methods put the way from the gaseous precursor to the film too far uphill, by a mean 1.6 to 1.9 eV a molecule (47% to 57% of the mean size). Their spread doesn't show this error, and how it's shared among the steps is unknown.", "A random 162 steps were searched again on PET-MAD alone, about three times as hard and from another seed. In rev-vdW-DF2 its top was over 0.1 eV lower (about 14% of a typical barrier) in 24, and that much higher in 11. Only 10 of the lower ones were converged saddles that lead to the products, and those were at most 0.5 eV lower.", "As a test of the program alone, VASP made r²SCAN+rVV10 single points on the same structures for 1099 steps of smaller fragments without spin. Its barriers differed from our DFT code's by a mean 0.004 eV (0.6% of their mean size), and by at most 0.03."], "outcome": "The top is a saddle that was converged on DFT's forces, with a negative curvature along its mode. DFT relaxations from its two sides gave the structures before and after it. Those could stop at 0.05 eV/Å, so either may be a shelf and no true minimum.", "top_above_the_reactants_eV": {"rev-vdW-DF2": 0.26, "r²SCAN+rVV10": 0.27, "optB88-vdW": 0.29, "RPBE": 0.34, "range": "0.08 eV, 28% of their mean size (0.03 eV without RPBE)"}, "reaction_energy_eV": {"rev-vdW-DF2": 0.29, "r²SCAN+rVV10": 0.27, "optB88-vdW": 0.35, "RPBE": 0.36, "range": "0.09 eV, 28% of their mean size (0.08 eV without RPBE)", "signs": "agree"}, "rates": {"about": "By transition-state theory, at kT/h over the highest in free energy of the top and the two sides, with no tunnelling, diffusion or count of equivalent paths. Where two fragments meet, a constant is per site, and is to be multiplied by both coverages. The adsorbate's atoms vibrate harmonically on a rigid slab, with imaginary modes and those under 50 cm⁻¹ raised to that, which understates the entropy of what is loosely bound.", "°C": [200, 300, 400], "forward": {"rev-vdW-DF2_zero_point_change_to_the_top_eV": -0.01, "rev-vdW-DF2_prefactor_over_the_top_at_300_°C_per_s": "2.0e+12", "log10_rate_constant_per_s": {"rev-vdW-DF2": [9.6, 10.1, 10.4], "r²SCAN+rVV10": [9.5, 10.0, 10.4], "optB88-vdW": [9.2, 9.8, 10.2], "RPBE": [8.7, 9.4, 9.8], "range": [0.9, 0.7, 0.6], "range_without_RPBE": [0.4, 0.3, 0.2]}}, "backward": {"rev-vdW-DF2_zero_point_change_to_the_top_eV": 0.0, "rev-vdW-DF2_prefactor_over_the_top_at_300_°C_per_s": "2.3e+12", "log10_rate_constant_per_s": {"rev-vdW-DF2": [12.8, 12.7, 12.7], "r²SCAN+rVV10": [12.4, 12.4, 12.4], "optB88-vdW": [13.0, 12.9, 12.8], "RPBE": [12.7, 12.6, 12.6], "range": [0.6, 0.5, 0.4], "range_without_RPBE": [0.6, 0.5, 0.4]}}}, "in_rev-vdW-DF2": {"apart": {"WOI*": "W to 4 W; I to 1 W; O to 1 W", "WO*": "W to 4 W; O to 1 W", "I*": "I to 3 W"}, "along_the_path": {"before": {"eV_against_the_top_on_the_structures_mesh": -0.25, "parting_W1–I2_Å": 2.75, "bonded": "W to 4 W; I to 1 W; O to 1 W"}, "top": {"eV_against_the_top_on_the_structures_mesh": 0.0, "parting_W1–I2_Å": 3.38, "bonded": "W to 4 W; I to 3 W; O to 1 W"}, "after": {"eV_against_the_top_on_the_structures_mesh": -0.02, "parting_W1–I2_Å": 3.82, "bonded": "W to 4 W; I to 3 W; O to 1 W"}}, "at_the_top": {"bonds_to_the_slab_Å": {"W1–W(s)": [2.55, 2.55, 2.85, 2.88], "I2–W(s)": [2.78, 3.13, 3.13], "O3–W(s)": [2.01]}, "own_bonds_Å": {"W1–I2": 3.38, "W1–O3": 1.86}, "bader_charge_e": -0.89, "bader_charges_e": {"W1": 0.51, "I2": -0.39, "O3": -1.01}, "work_function_eV": {"clean": 5.02, "with_it": 4.6}, "d_band_centre_of_the_bonded_atoms_when_clean_eV": 0.0, "largest_move_of_a_slab_atom_Å": 0.26, "wavenumbers_cm-1": "36i 34 90 99 124 173 222 407 661", "structure_Å": "W1 0.00 0.00 1.96; I2 2.73 -1.92 2.51; O3 -1.50 1.06 2.22; W(s) -0.98 -1.31 0.01; W(s) -1.87 1.32 0.26; W(s) 1.73 -1.23 0.01; W(s) 0.91 1.36 0.01; W(s) 2.70 -3.85 0.03; W(s) 4.53 -1.27 0.03"}}, "notes": ["In rev-vdW-DF2, optB88-vdW the top lies below the reactants or the products, so the barrier is only the rise to the higher of those."], "run_times": ["a search for a fragment's poses with the learned potential PET-MAD (67 atoms): 204 s on 16 vCPUs (Intel Xeon).", "a search for a step's saddles with the learned potential PET-MAD (67 atoms): 305 s on 16 vCPUs (Intel Xeon).", "rev-vdW-DF2 search for a saddle and its ends in our DFT code, with the learned potential PET-MAD choosing the steps, 2 runs (67 atoms): 377 to 764 s each on 16 vCPUs (AMD EPYC).", "rev-vdW-DF2 relaxation of a slab in our DFT code (64 atoms): 78 s on 16 vCPUs (Intel Xeon).", "rev-vdW-DF2 single point on a slab in our DFT code, with a search for lower electronic states, 3 runs (64 to 67 atoms): 35 to 337 s each on 16 vCPUs (AMD EPYC).", "r²SCAN+rVV10 single point on a slab in our DFT code, with a search for lower electronic states, 2 runs (64 to 67 atoms): 187 to 196 s each on 16 vCPUs (AMD EPYC, Intel Xeon).", "optB88-vdW single point on a slab in our DFT code, with a search for lower electronic states, 2 runs (64 to 67 atoms): 75 to 226 s each on 16 vCPUs (AMD EPYC, Intel Xeon).", "RPBE single point on a slab in our DFT code, with a search for lower electronic states, 2 runs (64 to 67 atoms): 36 to 70 s each on 16 vCPUs (AMD EPYC, Intel Xeon).", "searches for saddles and their ends with a learned potential, and not DFT (67 atoms): 11 s on one shared H100.", "rev-vdW-DF2 force constants of an adsorbate by finite differences in our DFT code (67 atoms): 875 s on 16 vCPUs (Intel Xeon)."]}